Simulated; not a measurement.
{"material": "amorphous SiO₂/largely crystalline HfO₂ with an oxide layer of 75% Sr and 25% V", "family": "dipole layers between amorphous silica and largely crystalline hafnia", "design": {"dopant": "V", "codopant": "Sr", "share": 75}, "added_cations_1e14_per_cm2": {"Sr": 5.44, "V": 1.81}, "method": "Learned potentials made this structure. NEP89 quenched the two films, and PET-MAD relaxed them, and then, with every mass set to 25 u, melted the middle of the stack at 5000 K, held it at 3200 K for 4.5 ps, cooled it to 1400 K in 9 ps and then to 100 K, and relaxed it. r²SCAN at 500 eV (PAW, Γ point, dipole correction) then relaxed it for up to 12 steps, towards 0.12 eV/Å. Atoms tagged 0 stayed where the potentials put them, and those tagged 2 moved as one body. The undoped stacks' and crystalline oxides' values were calculated beforehand in the DFT code, with the same PAW files. A threshold shift is the vacuum step of a blank, which is the same stack with a layer of HfO₂, less this stack's.", "check_against_measurements": "This method missed its check: for six elements, differences between mean shifts were 0.32 V off, where 0.25 was allowed and predicting no change gives 0.44. That supports a large change's direction, and not its size. The other quantities are unchecked. Measured with Sr alone, in other stacks: the most negative of five caps of unknown dose (Kirsch et al., Applied Physics Letters, 2008), whose shifts were 0.25 to 0.6 V in size (Sivasubramani et al., VLSI Symposium 2007). No measured shift was compared for V.", "limits": "There is no silicon channel, gate metal or fixed charge, and the layer was put at the interface by hand. The potentials have no explicit long-range electrostatics. PET-MAD's energies favour large dipoles more than r²SCAN's do, so it probably exaggerates differences between layers. The slab's free faces can set its gap. The melt's height is fixed by an assumed volume for each oxide, which the added thickness mostly repeats.", "note": "This is one small glass. Its step scatters from glass to glass by 0.6 to 1.2 V, depending on the layer, so only the mean of many is a prediction. A state's shares are as the DFT code divides it among the atoms, and another division would give other shares.", "zero_of_the_shifts": "The blank only adds HfO₂ to HfO₂, which should shift nothing, yet its vacuum step lies 0.26 ± 0.05 V from that of the stack with no layer, for an unknown cause. So the zero of these shifts is unsure by about that much, and those from the blank were mostly more negative than the measured ones.", "threshold_shift_of_all_cells_V": {"mean": -0.966, "standard_error": 0.083, "cells": 128, "mean_from_the_stack_with_no_layer": -0.702}, "r2SCAN": {"vacuum_step_hafnia_less_silica_eV": -1.375, "slab_gap_eV": 2.501, "highest_filled_state_shares": {"O": 0.94, "Si": 0.04, "Hf": 0.0, "Sr": 0.02, "V": 0.0}, "lowest_empty_state_shares": {"O": 0.29, "Si": 0.02, "Hf": 0.0, "Sr": 0.01, "V": 0.69}, "threshold_shift_V": -0.243, "largest_force_left_eV_per_angstrom": 0.361, "dopants": {"Sr": {"effective_coordination_number": 5.51, "oxygen_bond_angstrom": 2.523, "share_of_its_oxygens_on_Si": 0.35, "share_of_its_oxygens_on_Hf": 0.65}, "V": {"effective_coordination_number": 3.62, "oxygen_bond_angstrom": 1.703, "share_of_its_oxygens_on_Si": 0.25, "share_of_its_oxygens_on_Hf": 0.5}}, "Si_O_Si_bridges": 44, "oxygens_on_one_Si": 8, "O_O_bonds": 0}, "structure_from_the_learned_potentials": {"cell_angstrom": [10.5, 10.5, 29.0], "elements": "O O O O Si O Si O O O O O Si O O Si Si Si O Si Si O O O Si O Si O O Si O O O Si O O O O O Si Si O O Si O O O O O Si Si O O O O O O Si Si O Si O O O Si Si O O Si O O Si O O Hf Hf O O O O O O O O O Hf Hf O Hf O Hf Hf Hf Hf O O Hf O Hf O O O O O O O O Hf Hf O Hf Hf Hf O O O Hf O O O O O O Hf O Hf O O O O O O Hf Hf O O O Hf O O O O Hf Hf O O Sr O O O O Sr O Sr O Sr V Sr Sr V O O O", "tags": "1011000011011110101110010000111011011111000100010111010000001110010100101121121211222112121112222122121112122222112222212112111112122121111222121111111111111111111", "positions_angstrom": [[3.904, 8.194, 10.329], [8.443, 6.073, 7.642], [6.319, 4.72, 12.1], [5.248, 10.038, 11.686], [9.724, 2.888, 8.123], [2.887, 0.908, 7.828], [4.263, 3.494, 6.795], [10.034, 6.24, 5.632], [0.827, 8.876, 9.962], [10.243, 1.989, 14.222], [4.219, 4.968, 6.128], [9.981, 6.683, 9.912], [3.61, 1.765, 9.014], [4.58, 5.665, 10.31], [2.657, 1.872, 10.303], [7.697, 0.242, 5.653], [0.206, 1.675, 12.748], [8.454, 5.959, 6.008], [7.081, 1.332, 10.977], [2.392, 1.964, 11.871], [5.074, 5.746, 11.902], [3.634, 6.554, 7.99], [2.22, 6.694, 5.826], [5.075, 9.092, 15.488], [1.938, 1.7, 6.741], [7.77, 4.581, 5.418], [6.352, 8.117, 5.912], [4.83, 7.526, 5.768], [7.912, 5.324, 10.164], [5.968, 0.306, 10.464], [8.55, 3.311, 11.648], [3.028, 2.708, 6.039], [8.92, 8.87, 8.803], [9.08, 5.646, 9.089], [8.655, 2.882, 6.936], [9.133, 1.974, 9.346], [5.678, 7.315, 12.037], [3.877, 5.487, 12.882], [3.699, 2.352, 12.72], [8.573, 1.912, 10.867], [7.491, 9.409, 8.296], [9.236, 10.458, 5.209], [0.541, 7.594, 7.727], [3.74, 9.186, 14.625], [6.641, 9.567, 5.18], [3.904, 3.24, 8.388], [10.012, 4.357, 8.758], [6.68, 9.654, 9.631], [6.643, 8.289, 7.495], [3.564, 6.72, 9.632], [7.891, 4.803, 11.723], [3.672, 8.649, 13.094], [7.672, 0.173, 7.287], [0.561, 7.378, 12.216], [0.144, 10.117, 7.494], [0.609, 8.67, 5.325], [5.844, 3.1, 6.624], [0.024, 8.908, 8.575], [0.727, 7.261, 6.126], [7.322, 1.73, 5.101], [0.761, 7.365, 10.648], [1.084, 2.99, 12.101], [2.044, 6.447, 10.19], [1.306, 0.767, 5.569], [0.179, 10.134, 5.864], [4.624, 8.526, 11.776], [0.671, 2.4, 7.542], [8.707, 5.47, 12.924], [3.73, 6.478, 6.393], [7.495, 7.1, 5.366], [4.972, 1.074, 9.475], [7.357, 3.101, 6.007], [10.389, 8.83, 16.318], [5.058, 3.621, 18.254], [7.453, 7.118, 23.471], [1.166, 3.6, 19.787], [10.4, 0.214, 18.244], [8.601, 1.868, 23.899], [8.317, 5.73, 16.704], [8.927, 3.62, 22.086], [7.556, 5.282, 20.105], [2.339, 8.83, 19.706], [3.351, 5.365, 23.897], [0.953, 3.616, 21.893], [0.914, 8.868, 23.852], [1.282, 0.114, 19.71], [9.026, 1.904, 18.488], [8.602, 8.866, 23.899], [6.446, 3.58, 19.739], [6.202, 3.62, 21.887], [3.766, 5.234, 18.533], [3.742, 1.947, 18.559], [1.268, 7.149, 19.79], [7.454, 3.618, 23.473], [3.357, 8.872, 23.896], [6.161, 8.87, 23.84], [4.793, 8.87, 22.366], [0.039, 6.95, 18.134], [10.045, 8.869, 22.377], [3.356, 1.869, 23.895], [7.832, 3.651, 18.254], [3.672, 3.618, 22.078], [5.015, 1.885, 20.245], [3.318, 0.299, 14.665], [2.371, 1.876, 20.072], [3.677, 7.119, 22.086], [10.329, 5.376, 20.259], [4.792, 1.87, 22.366], [7.456, 0.117, 23.472], [0.912, 1.87, 23.854], [10.044, 1.869, 22.378], [2.206, 3.617, 23.476], [6.331, 0.235, 19.743], [8.746, 1.665, 16.566], [8.926, 7.122, 22.081], [6.156, 5.369, 23.843], [2.206, 7.118, 23.477], [6.203, 7.117, 21.885], [0.955, 7.121, 21.892], [5.009, 5.427, 20.186], [3.676, 0.121, 22.079], [0.482, 6.113, 15.038], [3.123, 2.775, 15.523], [2.211, 0.118, 23.478], [2.556, 3.635, 18.218], [6.404, 6.991, 19.807], [5.597, 6.68, 17.881], [10.302, 3.646, 18.282], [5.255, 0.552, 18.077], [0.909, 5.373, 23.844], [7.553, 1.866, 19.97], [8.599, 5.371, 23.896], [4.79, 5.368, 22.368], [1.171, 7.293, 16.352], [6.16, 1.871, 23.84], [10.287, 8.823, 20.102], [2.37, 5.406, 20.012], [9.008, 5.315, 18.657], [7.871, 10.245, 18.555], [8.929, 0.118, 22.087], [0.955, 0.117, 21.897], [6.204, 0.118, 21.886], [9.321, 8.873, 18.11], [10.04, 5.372, 22.372], [2.514, 0.452, 17.964], [7.789, 8.417, 16.46], [6.787, 0.22, 16.136], [2.642, 6.744, 17.76], [9.583, 1.018, 11.773], [5.481, 8.836, 20.066], [5.638, 1.978, 14.846], [1.629, 5.3, 13.005], [10.349, 1.892, 20.234], [9.274, 7.496, 13.835], [6.434, 6.514, 15.114], [8.64, 3.664, 15.135], [6.992, 6.875, 16.558], [3.978, 8.904, 17.765], [0.951, 0.648, 15.969], [4.021, 1.921, 14.458], [8.107, 7.378, 18.896], [2.525, 8.513, 15.496], [1.554, 0.716, 12.554]]}, "structure_after_r2SCAN": {"cell_angstrom": [10.5, 10.5, 29.0], "elements": "O O O O Si O Si O O O O O Si O O Si Si Si O Si Si O O O Si O Si O O Si O O O Si O O O O O Si Si O O Si O O O O O Si Si O O O O O O Si Si O Si O O O Si Si O O Si O O Si O O Hf Hf O O O O O O O O O Hf Hf O Hf O Hf Hf Hf Hf O O Hf O Hf O O O O O O O O Hf Hf O Hf Hf Hf O O O Hf O O O O O O Hf O Hf O O O O O O Hf Hf O O O Hf O O O O Hf Hf O O Sr O O O O Sr O Sr O Sr V Sr Sr V O O O", "tags": "1011000011011110101110010000111011011111000100010111010000001110010100101121121211222112121112222122121112122222112222212112111112122121111222121111111111111111111", "positions_angstrom": [[3.909, 8.215, 10.202], [8.443, 6.073, 7.642], [6.279, 4.731, 12.059], [5.19, 10.078, 11.602], [9.724, 2.888, 8.123], [2.887, 0.908, 7.828], [4.263, 3.494, 6.795], [10.034, 6.24, 5.632], [0.829, 8.898, 9.954], [10.259, 2.365, 14.092], [4.219, 4.968, 6.128], [9.967, 6.687, 9.915], [3.666, 1.744, 8.988], [4.51, 5.652, 10.334], [2.835, 1.742, 10.372], [7.697, 0.242, 5.653], [0.186, 1.884, 12.662], [8.454, 5.959, 6.008], [7.088, 1.305, 10.991], [2.411, 2.068, 11.872], [5.057, 5.795, 11.904], [3.634, 6.554, 7.99], [2.22, 6.694, 5.826], [5.117, 8.873, 15.307], [1.938, 1.7, 6.741], [7.77, 4.581, 5.418], [6.352, 8.117, 5.912], [4.83, 7.526, 5.768], [7.868, 5.327, 10.102], [5.983, 0.311, 10.406], [8.497, 3.322, 11.595], [3.028, 2.708, 6.039], [8.921, 8.861, 8.794], [9.078, 5.648, 9.078], [8.655, 2.882, 6.936], [9.13, 1.958, 9.33], [5.695, 7.36, 11.909], [3.894, 5.627, 12.943], [3.587, 2.698, 12.784], [8.564, 1.916, 10.842], [7.491, 9.409, 8.296], [9.236, 10.458, 5.209], [0.541, 7.594, 7.727], [3.846, 9.21, 14.412], [6.641, 9.567, 5.18], [3.904, 3.24, 8.388], [10.012, 4.357, 8.758], [6.719, 9.62, 9.659], [6.643, 8.289, 7.495], [3.539, 6.716, 9.609], [7.845, 4.82, 11.656], [3.626, 8.612, 12.927], [7.672, 0.173, 7.287], [0.558, 7.43, 12.198], [0.144, 10.117, 7.494], [0.609, 8.67, 5.325], [5.844, 3.1, 6.624], [0.024, 8.908, 8.575], [0.727, 7.261, 6.126], [7.322, 1.73, 5.101], [0.741, 7.394, 10.639], [1.064, 3.06, 11.811], [2.024, 6.47, 10.185], [1.306, 0.767, 5.569], [0.179, 10.134, 5.864], [4.616, 8.544, 11.641], [0.671, 2.4, 7.542], [8.681, 5.49, 12.828], [3.73, 6.478, 6.393], [7.495, 7.1, 5.366], [5.083, 1.071, 9.318], [7.357, 3.101, 6.007], [10.341, 8.978, 15.932], [5.059, 3.828, 17.826], [7.471, 7.283, 23.056], [1.174, 3.774, 19.368], [10.378, 0.378, 17.847], [8.619, 2.033, 23.484], [8.258, 5.89, 16.324], [8.945, 3.784, 21.671], [7.558, 5.428, 19.694], [2.31, 9.005, 19.374], [3.368, 5.53, 23.482], [0.971, 3.78, 21.478], [0.932, 9.032, 23.437], [1.28, 0.312, 19.308], [9.017, 2.068, 18.087], [8.62, 9.031, 23.484], [6.427, 3.734, 19.316], [6.22, 3.785, 21.472], [3.762, 5.418, 18.159], [3.72, 2.136, 17.995], [1.268, 7.305, 19.405], [7.471, 3.783, 23.058], [3.374, 9.037, 23.481], [6.178, 9.034, 23.426], [4.81, 9.035, 21.951], [0.036, 7.116, 17.743], [10.062, 9.034, 21.962], [3.374, 2.034, 23.48], [7.812, 3.811, 17.818], [3.69, 3.783, 21.663], [5.005, 2.064, 19.794], [3.96, 0.382, 14.23], [2.375, 2.074, 19.58], [3.695, 7.284, 21.671], [10.332, 5.551, 19.84], [4.81, 2.035, 21.951], [7.474, 0.282, 23.058], [0.93, 2.035, 23.439], [10.062, 2.034, 21.963], [2.224, 3.782, 23.061], [6.297, 0.412, 19.328], [8.621, 1.709, 16.217], [8.943, 7.286, 21.666], [6.174, 5.534, 23.428], [2.224, 7.283, 23.062], [6.221, 7.282, 21.47], [0.973, 7.286, 21.477], [5.023, 5.582, 19.796], [3.694, 0.286, 21.664], [0.586, 6.248, 14.825], [3.53, 2.502, 15.724], [2.229, 0.283, 23.063], [2.523, 3.874, 17.788], [6.411, 7.142, 19.412], [5.576, 6.816, 17.505], [10.282, 3.791, 17.881], [5.254, 0.714, 17.633], [0.926, 5.538, 23.43], [7.551, 2.016, 19.538], [8.616, 5.536, 23.481], [4.808, 5.533, 21.953], [1.209, 7.512, 16.05], [6.178, 2.036, 23.425], [10.261, 8.978, 19.693], [2.381, 5.578, 19.646], [8.994, 5.476, 18.25], [7.808, 10.312, 18.167], [8.947, 0.283, 21.672], [0.972, 0.282, 21.482], [6.222, 0.282, 21.472], [9.312, 9.025, 17.749], [10.058, 5.536, 21.957], [2.493, 0.56, 17.577], [7.781, 8.496, 15.978], [6.779, 0.236, 15.752], [2.656, 6.963, 17.428], [9.605, 1.068, 11.764], [5.47, 8.995, 19.668], [5.953, 2.296, 14.49], [1.62, 5.32, 12.873], [10.356, 2.045, 19.83], [9.21, 7.527, 13.77], [6.418, 6.503, 14.7], [8.298, 3.742, 14.904], [6.901, 7.004, 16.135], [3.969, 9.071, 17.536], [0.975, 0.685, 15.612], [4.317, 2.068, 14.329], [8.097, 7.523, 18.487], [2.48, 8.956, 15.277], [1.566, 0.916, 12.71]]}, "run_times": ["melt and quench of 2 cells with the learned potential PET-MAD, 64 runs (163 atoms): 2,560 to 5,248 s each on 4 vCPUs (AMD EPYC, Intel Xeon).", "r²SCAN relaxation, 128 runs (163 atoms): 107 to 1,574 s each on 16 vCPUs (AMD EPYC, Intel Xeon).", "HSE06 single point, 4 runs (163 atoms): 439 to 1,027 s each on 16 vCPUs (AMD EPYC, Intel Xeon)."]}